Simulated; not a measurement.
{"formula": "Ca2ScRuO6", "space_group": "P2_1/c", "property": "orbital make-up of the electronic states", "method": {"name": "r²SCAN, with Löwdin's projections of the states", "program": "our DFT code", "known_error": "In our tests on 61 crystals, our DFT code and VASP agreed within 0.05 eV on a centre and 1 point on a share nine times in ten, but another choice of orbitals often changes a share by 10 to 60% of itself, and typically moves a centre by 0.1 eV, or by 0.3 for an early metal's d and 0.7 for a metal's p."}, "notes": ["Our DFT code projects the states on free atoms' orbitals, made orthogonal by Löwdin's method, and our own script averages over energy, so counts and shares are approximate.", "A shell's centre is the mean energy of the middle 80% of its filled states, over all its element's atoms, and its marks are the means around their 10% and 90% points. Its count includes its share of the bonds, so a formally empty shell has one too.", "What a shell has below the lowest energy that is counted, as in the 2s bands of N, O and F, is left out, so its count can be short.", "Energies are from the valence-band top, and states are counted down to −12 eV. A shell may have gaps between its marks, so its centre is a mean and needn't be a level. Weight in a distant band can pull a mark far out, and the centre too.", "The shares of the highest filled and the lowest empty state are means over any states that are degenerate with them. Those within 0.3 eV can differ, since a flatter band nearby can outweigh that state.", "The rest of the states lies in shells that aren't named, such as most elements' outer s, or in no orbital, as between the atoms. Most metals' empty p shells aren't projected on, so their neighbours' counts and shares take in part of that weight.", "The empty d shell of Ca is projected on for the shares, and not for the counts.", "The d shells of Ca and Sc are wide enough to take in part of the neighbours' states, so their weight in the filled states can be too high.", "The remaining notes are on the crystal's structure and ground state.", "r²SCAN can choose the wrong magnetic order, or give one to a crystal that really has none."], "caution": "The crystal's structure or ground state is in some doubt; see the notes after the results.", "values": {"filled_shells": {"Sc 3d": {"electrons_per_atom": 1.3, "centre_eV": -3.25, "lower_mark_eV": -5.5, "upper_mark_eV": -1.5}, "Ru 4d": {"electrons_per_atom": 5.5, "centre_eV": -4.32, "lower_mark_eV": -5.8, "upper_mark_eV": -0.4}, "O 2p": {"electrons_per_atom": 5.1, "centre_eV": -2.75, "lower_mark_eV": -5.2, "upper_mark_eV": -1.1}}, "shares_within_0.3_eV_of_the_valence_band_top_percent": {"O 2p": 58, "Ru 4d": 36, "Ca 3d": 2, "Sc 3d": 1, "the rest": 3}, "shares_within_0.3_eV_of_the_conduction_band_bottom_percent": {"Ru 4d": 65, "O 2p": 22, "Sc 3d": 8, "Ca 3d": 2, "the rest": 2}, "shares_of_the_highest_filled_state_percent": {"O 2p": 59, "Ru 4d": 36, "Ca 3d": 2, "Sc 3d": 1, "the rest": 2}, "shares_of_the_lowest_empty_state_percent": {"Ru 4d": 68, "O 2p": 17, "Sc 3d": 11, "Ca 3d": 2, "the rest": 2}}, "structure": {"cell": {"a": 5.436, "b": 5.6, "c": 9.466, "beta": 124.83}, "sites": [["Ca", "4e", 0.2629, 0.0534, 0.7497], ["Sc", "2a", 0, 0, 0], ["Ru", "2d", 0.5, 0, 0.5], ["O", "4e", 0.1656, 0.0298, 0.2589], ["O", "4e", 0.2586, 0.6962, 0.0476], ["O", "4e", 0.358, 0.2127, 0.0504]], "relaxed_in": "r²SCAN", "starting_structure": "a calculated one from the Alexandria database"}, "ground_state": {"method": "r²SCAN", "program": "our DFT code", "energy_above_hull_meV_per_atom": 0, "magnetic_order": "antiferromagnetic"}, "notes_on_the_results": {"notes": ["The remaining notes are on the crystal's structure and ground state.", "Without a U, the gap in r²SCAN of a compound with moments on an open d shell can be several times too narrow.", "The ground state leaves out spin–orbit coupling, which is strong on Ru, and can change or remove the moments, and with them the order and any gap."]}, "run_times": {"this_property": ["Our DFT code, r²SCAN single point with density of states, 2 runs (20 atoms, 144 k-points, 700-point k-mesh for the density of states, spin-polarised): 2.4 min each on 16 vCPUs (AMD EPYC).", "Of these, the runs added for the analysis of the shells (methods run: r²SCAN) used 39 vCPU-minutes.", "Of these, the runs added for the analysis of the band edges (methods run: r²SCAN) used 39 vCPU-minutes.", "A calculation may also rest on runs that weren't added for it."]}}